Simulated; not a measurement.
{"subject": "A step of wet etching: the Si–C bond of Si(OH)F₂–CH₂SiH₃, attacked in water by OH⁻ with N(CH₃)₄⁺, with 3 further water molecules", "context": "The cluster is a free molecule that stands for one site of SiC or SiCO, with no lattice to hold it. The etchant is met in concentrated TMAH. Clusters and etchants are crossed systematically, so this needn't be a workable etch, and one step's rate isn't a film's etch rate.", "cluster_smiles": "O[Si:1](F)(F)[CH2:2][SiH3]", "etchant_smiles": "[OH-:3].C[N+](C)(C)C", "numbered_atoms": "1 is the centre, 2 leaves it, and 3 or an atom like it attacks. Protons on N, O, S and halogens are free to move, so the names are of the starting forms.", "total_charge": 0, "method": {"search": "A learned potential (OrbMol-v2), with a correction for the solvent that we fitted to DFT, searched at random for the complexes, intermediates and saddles, with protons passing directly or by way of the other molecules. It kept only paths on which the named etchant breaks the named bond, though a water may bind the centre too, and which leave the cluster's other bonds whole. So an attack by another of the molecules, on another bond or on a capping group may be faster. Most of that search ran on a quicker network that we taught to copy the potential, which then refined the lowest. All structures are closed shells, so no path by way of radicals, or of the solid's own electrons and holes, was searched.", "structures_and_vibrations": "B3LYP-D4 in PySCF, in a C-PCM continuum of water with SMD's radii (but at least 2 Å for metals), then converged the lowest candidates, followed each saddle downhill to both its ends by relaxations in short steps, and gave the vibrations, by differences of its forces. Its basis is def2-SVP on H to F, and def2-TZVP on heavier atoms without the main groups' f functions, with diffuse functions on N, chalcogens and halogens. Every structure, vibration and energy here is from DFT or beyond. ", "energies": "Final energies are single points by PySCF, in the def2-TZVPD basis with density fitting, in SMD's continuum of water at 25 °C, with SMD18's radii for Br and I and at least 2 Å for each metal. Elements past Kr have def2's scalar-relativistic core potentials, and there is no other relativity, no spin–orbit coupling and no counterpoise correction. The second continuum is C-PCM, with 1.2 times the van der Waals radii (1.32 Å for H, and at least 2.4 Å for metals) and no surface tensions. The values in a vacuum are on the same structures. There most ions with two or more negative charges don't bind their last electrons, which only the basis holds in. CCSD(T) is a composite estimate of its basis limit in a vacuum, with ωB97M-V's solvation energy added: Hartree–Fock in quadruple zeta, MP2's correlation extrapolated from triple and quadruple zeta (both by PySCF), and Psi4's DLPNO-CCSD(T) less its local MP2 in triple zeta, with its normal cut-offs, but for a tight one on pairs and looser ones on triples. The bases are jun-cc-pV(n+d)Z for H, B to F and Al to Cl, cc-pwCVnZ for the d block, and aug-cc-pwCVnZ less its highest diffuse shell for the heavier p block, with core potentials from Cu on. The d block's outer cores and the heavier p block's d shells are correlated, and other cores are frozen. On 14 small reactions of ours, the local approximation was 0.014 eV (0.6% of their mean size) from canonical CCSD(T) on average, and at most 0.04 eV (3%), and bound every complex a little too weakly.", "charges_and_bond_orders": "Charges, Wiberg's bond orders (both in intrinsic atomic orbitals) and frontier levels are ωB97M-V's in SMD. Atoms are numbered by their lines in that point's own structure, and angles are in degrees.", "free_energies": "A free energy adds to each method's energy the zero-point and thermal terms of a rigid rotor and harmonic oscillator, with Grimme's free-rotor entropy for soft modes, at 1 mol/L. Each state is the lowest arrangement that was found for it, with no symmetry number or entropy of conformers, so values are for one bond. Changes of conformer and of hydrogen bonds, the moves of protons away from an intermediate's centre or within the reactants' and products' complexes, and a metal's uptake of water are all taken to be fast.", "barriers_and_rates": "The barrier is the largest rise in free energy along the path, from the separate reactants, their complex, or any intermediate that is reached before that rise's top. B3LYP-D4, with estimated thermal terms, judges which minima off the path are so reached. But where such a minimum seemed deep enough to raise the barrier, and its way in lay within about 30 kJ/mol of that top, ωB97M-V at 25 °C settles it for all methods. Every method's barrier is along the path that is lowest by ωB97M-V, which needn't be its own lowest. Rates are Eyring's, with no tunnelling or recrossing. The continuum is that of pure water at 25 °C at every temperature, which is a rough stand-in for a hot or concentrated bath, and its own entropy is counted in the energy. Bringing molecules together costs a gas's entropy here, so a barrier from the separate reactants probably grows too fast with temperature, by roughly 15 kJ/mol in 100 K, and these rates give no reliable activation energy."}, "known_errors": "These calculations missed their check against measurements, in every method. On 31 measured rates of molecules in water, ωB97M-V's barriers are 13 kJ/mol (17%) off on average, which is over a hundredfold in rate. It orders 49 of 53 clearly different pairs of molecules' rates rightly, but its differences are about as far off as the measured ones are large. Against 19 etch rates of Si, Ge and their compounds, each taken as one site's barrier, it's 27 kJ/mol (30%) off, and orders only 16 of 21 clear pairs rightly, so it doesn't predict selectivities. Its 22 activation energies are 30 kJ/mol (51%) too low on average. No molecule tested an oxidation, fluoride's attack on Si, or any bond of Si or Ge but Si–O, and nothing tested HfO₂, ZrO₂, a low-k film or any III–V compound but AlN. Water's own path also runs in such a bath, so a barrier above water's doesn't mean that this etchant slows the step. In our own tests, three new searches in place of the one, with an earlier and less thorough way of following them up, moved 102 barriers by 4 kJ/mol (6%) on average, 13 of them by over 10, and by at most 26. Converging and vibrating the structures again in a triple-zeta basis on every atom moved 21 smaller cases' barriers by 1.2 kJ/mol (1.4%) on average, and by at most 4. The forces leave out the grid's response. Adding it, on a finer grid, moved 34 structures' free energies by 0.3 kJ/mol on average (0.4% of a typical barrier), and by at most 3.", "separate_reactants": {"about": "The zero of every level is the cluster alone at 1 mol/L, and the etchant together with its waters at 1 mol/L, each in the continuum. That leaves out the coming together of C₄H₁₂N⁺ and OH⁻ from a dilute bath, whose free energy is +6 kJ/mol by ωB97M-V at 1 mol/L, from three waters round each.", "cluster": {"centre": "Si2", "centre's_charge": 1.97, "centre's_neighbours": [{"atoms": "Si2–C5", "group": "CH₂(Si), which leaves", "length_ang": 1.821, "bond_order": 0.82, "charge": -1.16}, {"atoms": "Si2–O1", "group": "OH", "length_ang": 1.62, "bond_order": 0.81, "charge": -0.9, "hydrogen_bonds_accepted": 0, "angle_from_the_leaving_atom": 112}, {"atoms": "Si2–F3", "group": "F", "length_ang": 1.612, "bond_order": 0.63, "charge": -0.58, "hydrogen_bonds_accepted": 0, "angle_from_the_leaving_atom": 111}, {"atoms": "Si2–F4", "group": "F", "length_ang": 1.612, "bond_order": 0.63, "charge": -0.58, "hydrogen_bonds_accepted": 0, "angle_from_the_leaving_atom": 111}], "highest_filled_eV": -11.476, "lowest_empty_eV": 0.779}, "etchant_with_its_waters": {"molecules": "C₄H₁₂N⁺ + OH⁻ + 3 H₂O", "highest_filled_eV": -9.823}}, "mechanism": "associative: the centre takes a new group, and the bond breaks afterwards", "lowest_path_found": [{"point": "the reactants' complex", "molecules": "Si₂CH₅OF₂⁻ + C₄H₁₂N⁺ + 4 H₂O", "free_energy_at_25_C_kJ_per_mol": {"ωB97M-V": -35.0, "PBE0-D3(BJ)": -32.8, "r²SCAN-D4": -35.3, "LC-ωPBE-D3(BJ)": -30.9, "ωB97M-V in C-PCM": -37.6}, "energy_without_thermal_terms_by_ωB97M-V_kJ_per_mol": -104.5, "centre": "Si2", "centre's_charge": 1.89, "centre's_neighbours": [{"atoms": "Si2–C5", "group": "CH₂(Si), which leaves", "length_ang": 1.845, "bond_order": 0.77, "charge": -1.15}, {"atoms": "Si2–O1", "group": "O", "length_ang": 1.573, "bond_order": 1.0, "charge": -1.05, "hydrogen_bonds_accepted": 3, "angle_from_the_leaving_atom": 119}, {"atoms": "Si2–F3", "group": "F", "length_ang": 1.633, "bond_order": 0.6, "charge": -0.6, "hydrogen_bonds_accepted": 0, "angle_from_the_leaving_atom": 107}, {"atoms": "Si2–F4", "group": "F", "length_ang": 1.633, "bond_order": 0.6, "charge": -0.6, "hydrogen_bonds_accepted": 0, "angle_from_the_leaving_atom": 107}]}, {"point": "saddle 1", "what": "Between the two ends of its descents, Si2–O15 forms, H16 moves from O7 to O1 and H40 moves from O15 to O7.", "unstable_mode_per_cm": "348i", "that_mode_mostly_changes": ["O7–H40", "O15–H40"], "free_energy_at_25_C_kJ_per_mol": {"ωB97M-V": 23.5, "PBE0-D3(BJ)": 25.8, "r²SCAN-D4": 17.4, "LC-ωPBE-D3(BJ)": 28.4, "ωB97M-V in C-PCM": 12.7}, "energy_without_thermal_terms_by_ωB97M-V_kJ_per_mol": -40.8, "centre": "Si2", "centre's_charge": 1.87, "centre's_neighbours": [{"atoms": "Si2–C5", "group": "CH₂(Si), which leaves", "length_ang": 1.855, "bond_order": 0.78, "charge": -1.12}, {"atoms": "Si2–O1", "group": "OH", "length_ang": 1.631, "bond_order": 0.81, "charge": -0.93, "hydrogen_bonds_accepted": 0, "angle_from_the_leaving_atom": 124}, {"atoms": "Si2–F3", "group": "F", "length_ang": 1.632, "bond_order": 0.6, "charge": -0.59, "hydrogen_bonds_accepted": 0, "angle_from_the_leaving_atom": 116}, {"atoms": "Si2–F4", "group": "F", "length_ang": 1.668, "bond_order": 0.55, "charge": -0.63, "hydrogen_bonds_accepted": 0, "angle_from_the_leaving_atom": 98}, {"atoms": "Si2–O15", "group": "OH₂", "length_ang": 2.246, "bond_order": 0.24, "charge": -0.77, "hydrogen_bonds_accepted": 1, "angle_from_the_leaving_atom": 86}], "other_changing_bonds": [{"atoms": "O7–H40", "length_ang": 1.323, "bond_order": 0.34}, {"atoms": "O15–H40", "length_ang": 1.122, "bond_order": 0.52}]}, {"point": "intermediate 1", "what": "an adduct", "molecules": "Si₂CH₇O₂F₂⁻ + C₄H₁₂N⁺ + 3 H₂O", "free_energy_at_25_C_kJ_per_mol": {"ωB97M-V": -42.0, "PBE0-D3(BJ)": -33.5, "r²SCAN-D4": -35.9, "LC-ωPBE-D3(BJ)": -35.4, "ωB97M-V in C-PCM": -52.4}, "energy_without_thermal_terms_by_ωB97M-V_kJ_per_mol": -118.9, "centre": "Si2", "centre's_charge": 1.85, "centre's_neighbours": [{"atoms": "Si2–C5", "group": "CH₂(Si), which leaves", "length_ang": 1.876, "bond_order": 0.74, "charge": -1.12}, {"atoms": "Si2–O1", "group": "OH", "length_ang": 1.689, "bond_order": 0.69, "charge": -0.88, "hydrogen_bonds_accepted": 1, "angle_from_the_leaving_atom": 120}, {"atoms": "Si2–F3", "group": "F", "length_ang": 1.755, "bond_order": 0.46, "charge": -0.67, "hydrogen_bonds_accepted": 0, "angle_from_the_leaving_atom": 92}, {"atoms": "Si2–F4", "group": "F", "length_ang": 1.74, "bond_order": 0.45, "charge": -0.63, "hydrogen_bonds_accepted": 1, "angle_from_the_leaving_atom": 93}, {"atoms": "Si2–O7", "group": "OH", "length_ang": 1.697, "bond_order": 0.67, "charge": -0.87, "hydrogen_bonds_accepted": 1, "angle_from_the_leaving_atom": 120}], "imaginary_modes_counted_as_real_per_cm": ["12i"]}, {"point": "saddle 2", "what": "Between the two ends of its descents, Si2–C5 breaks and H22 moves from O7 to C5.", "unstable_mode_per_cm": "346i", "that_mode_mostly_changes": ["C5–H22"], "free_energy_at_25_C_kJ_per_mol": {"ωB97M-V": 84.9, "PBE0-D3(BJ)": 86.3, "r²SCAN-D4": 82.5, "LC-ωPBE-D3(BJ)": 98.8, "ωB97M-V in C-PCM": 77.2}, "energy_without_thermal_terms_by_ωB97M-V_kJ_per_mol": 21.7, "centre": "Si2", "centre's_charge": 2.0, "centre's_neighbours": [{"atoms": "Si2–C5", "group": "CH₂(Si), which leaves", "length_ang": 2.714, "bond_order": 0.17, "charge": -1.2}, {"atoms": "Si2–O1", "group": "OH", "length_ang": 1.637, "bond_order": 0.74, "charge": -0.88, "hydrogen_bonds_accepted": 1, "angle_from_the_leaving_atom": 83}, {"atoms": "Si2–F3", "group": "F", "length_ang": 1.611, "bond_order": 0.62, "charge": -0.58, "hydrogen_bonds_accepted": 0, "angle_from_the_leaving_atom": 85}, {"atoms": "Si2–F4", "group": "F", "length_ang": 1.625, "bond_order": 0.6, "charge": -0.6, "hydrogen_bonds_accepted": 0, "angle_from_the_leaving_atom": 174}, {"atoms": "Si2–O7", "group": "OH", "length_ang": 1.632, "bond_order": 0.76, "charge": -0.92, "hydrogen_bonds_accepted": 1, "angle_from_the_leaving_atom": 73}], "other_changing_bonds": [{"atoms": "C5–H22", "length_ang": 1.816, "bond_order": 0.17}, {"atoms": "O7–H22", "length_ang": 1.036, "bond_order": 0.63}]}, {"point": "the products' complex", "molecules": "SiH₃O₃F₂⁻ + C₄H₁₂N⁺ + SiCH₆ + 2 H₂O", "free_energy_at_25_C_kJ_per_mol": {"ωB97M-V": -138.4, "PBE0-D3(BJ)": -122.3, "r²SCAN-D4": -132.8, "LC-ωPBE-D3(BJ)": -130.2, "ωB97M-V in C-PCM": -141.7}, "energy_without_thermal_terms_by_ωB97M-V_kJ_per_mol": -207.1, "centre": "Si2", "centre's_charge": 1.94, "centre's_neighbours": [{"atoms": "Si2–C5", "group": "CH₃(Si), which leaves", "length_ang": 4.698, "bond_order": 0, "charge": -0.88}, {"atoms": "Si2–O1", "group": "OH", "length_ang": 1.686, "bond_order": 0.66, "charge": -0.88, "hydrogen_bonds_accepted": 1}, {"atoms": "Si2–F3", "group": "F", "length_ang": 1.745, "bond_order": 0.46, "charge": -0.64, "hydrogen_bonds_accepted": 1}, {"atoms": "Si2–F4", "group": "F", "length_ang": 1.706, "bond_order": 0.49, "charge": -0.66, "hydrogen_bonds_accepted": 0}, {"atoms": "Si2–O13", "group": "OH", "length_ang": 1.675, "bond_order": 0.7, "charge": -0.93, "hydrogen_bonds_accepted": 0}, {"atoms": "Si2–O14", "group": "OH", "length_ang": 1.674, "bond_order": 0.7, "charge": -0.92, "hydrogen_bonds_accepted": 0}], "imaginary_modes_counted_as_real_per_cm": ["13i"]}], "barrier": {"at_25_C_kJ_per_mol": {"ωB97M-V": 126.8, "PBE0-D3(BJ)": 119.9, "r²SCAN-D4": 118.4, "LC-ωPBE-D3(BJ)": 134.2, "ωB97M-V in C-PCM": 129.6}, "range_over_the_methods_kJ_per_mol": 15.8, "that_range_as_percent_of_ωB97M-V's_barrier": 12, "by_ωB97M-V_it_runs": "from intermediate 1 to saddle 2", "its_parts_by_ωB97M-V_kJ_per_mol": {"energy_in_a_vacuum": 149.6, "the_continuum": -9.0, "zero_point_energy": -12.8, "thermal_enthalpy": 0.9, "minus_T_times_entropy": -1.9}, "the_same_rise_by_the_structures'_B3LYP-D4_kJ_per_mol": 136.3}, "rates": [{"celsius": 25, "barrier_by_ωB97M-V_kJ_per_mol": 126.8, "log10_of_the_rate_per_second_with_1_mol_per_L_of_etchant_with_its_parts_together": {"ωB97M-V": -9.4, "PBE0-D3(BJ)": -8.2, "r²SCAN-D4": -7.9, "LC-ωPBE-D3(BJ)": -10.7, "ωB97M-V in C-PCM": -9.9}}, {"celsius": 80, "barrier_by_ωB97M-V_kJ_per_mol": 126.6, "log10_of_the_rate_per_second_with_1_mol_per_L_of_etchant_with_its_parts_together": {"ωB97M-V": -5.9, "PBE0-D3(BJ)": -4.8, "r²SCAN-D4": -4.6, "LC-ωPBE-D3(BJ)": -6.9, "ωB97M-V in C-PCM": -6.3}}], "net_reaction": {"about": "That bond's reaction with the neutral reagent, between separate molecules in the continuum with no explicit water, each at 1 mol/L but for water, which is pure. Against eight measured equilibria, ωB97M-V's net reactions are 28 kJ/mol (109%) too favourable for the four in which HF replaces a borate's OH, and 6 (47%) off on average for the rest.", "smiles": "O + O[Si](F)(F)C[SiH3] >> C[SiH3] + O[Si](O)(F)F", "free_energy_at_25_C_kJ_per_mol": {"ωB97M-V": -88.8, "PBE0-D3(BJ)": -83.5, "r²SCAN-D4": -93.7, "LC-ωPBE-D3(BJ)": -82.4, "CCSD(T)": -90.6, "ωB97M-V in C-PCM": -95.6}, "energy_without_thermal_terms_by_ωB97M-V_kJ_per_mol": -73.1}, "starts_in_the_search": 7793, "series": ["Si–CH₂SiH₃, with OH or F on the centre, in which what changes is the number of F groups on the centre", "Si(OH)F₂–CH₂SiH₃ with each etchant"], "structures_ang": {"the separate cluster": ["O -2.133 -0.373 -1.530", "Si -1.218 0.187 -0.316", "F -1.182 1.797 -0.374", "F -1.950 -0.107 1.090", "C 0.461 -0.518 -0.341", "Si 1.703 0.136 0.915", "H -3.053 -0.086 -1.651", "H 0.880 -0.361 -1.351", "H 0.367 -1.610 -0.201", "H 1.187 -0.039 2.296", "H 1.958 1.580 0.682", "H 2.980 -0.606 0.781"], "the reactants' complex": ["O -1.847 -0.334 0.149", "Si -2.177 -0.793 -1.318", "F -2.422 0.498 -2.287", "F -3.637 -1.520 -1.394", "C -0.983 -1.899 -2.187", "Si -0.555 -3.526 -1.361", "O -1.773 2.201 1.002", "C 1.758 1.491 1.024", "N 2.089 1.097 -0.385", "C 3.405 1.698 -0.776", "C 1.017 1.594 -1.308", "C 2.172 -0.397 -0.478", "O -1.428 0.984 3.536", "O -3.741 -0.450 2.130", "O -0.435 -1.277 2.196", "H -1.815 1.280 0.616", "H -1.385 -2.120 -3.192", "H -0.043 -1.338 -2.334", "H -1.782 -4.308 -1.058", "H 0.306 -4.347 -2.252", "H 0.177 -3.301 -0.090", "H -2.676 2.542 0.924", "H 2.555 1.126 1.682", "H 0.800 1.037 1.297", "H 1.690 2.584 1.072", "H 3.325 2.789 -0.700", "H 4.177 1.321 -0.095", "H 3.628 1.402 -1.808", "H 0.065 1.156 -0.994", "H 1.266 1.285 -2.329", "H 0.974 2.687 -1.235", "H 1.200 -0.815 -0.199", "H 2.420 -0.669 -1.511", "H 2.951 -0.746 0.209", "H -1.547 1.537 2.732", "H -0.998 0.174 3.180", "H -3.226 0.001 2.822", "H -3.116 -0.446 1.362", "H -0.900 -0.979 1.365", "H 0.509 -1.220 1.993"], "saddle 1": ["O 0.267 1.603 -1.268", "Si 1.199 0.416 -1.885", "F 1.556 -0.819 -0.879", "F 2.656 1.186 -1.628", "C 1.389 0.077 -3.698", "Si 2.144 -1.584 -4.132", "O -2.246 0.897 -1.107", "C -1.062 1.638 2.517", "N 0.170 0.808 2.722", "C -0.019 -0.528 2.068", "C 1.349 1.504 2.109", "C 0.409 0.618 4.189", "O -1.212 -2.767 -0.234", "O -3.310 -0.956 0.558", "O -0.713 -0.755 -2.016", "H -0.728 1.460 -1.187", "H 2.053 0.853 -4.117", "H 0.423 0.158 -4.221", "H 3.473 -1.745 -3.487", "H 1.273 -2.702 -3.685", "H 2.328 -1.705 -5.602", "H -2.987 -0.224 -0.035", "H -1.912 1.117 2.973", "H -1.224 1.759 1.440", "H -0.908 2.613 2.995", "H -0.876 -1.025 2.535", "H -0.204 -0.371 1.002", "H 0.894 -1.118 2.213", "H 1.150 1.643 1.041", "H 2.237 0.879 2.257", "H 1.475 2.473 2.606", "H 0.540 1.603 4.652", "H 1.313 0.011 4.318", "H -0.460 0.105 4.620", "H -0.971 -2.097 -0.924", "H -1.495 -3.548 -0.732", "H -2.830 1.273 -1.781", "H -2.673 -1.677 0.382", "H -0.957 -1.024 -2.913", "H -1.512 -0.051 -1.665"], "intermediate 1": ["O 1.512 -2.560 2.480", "Si 0.324 -2.305 1.307", "F 0.548 -3.946 0.725", "F 0.234 -0.648 1.828", "C -1.483 -2.621 1.699", "Si -2.642 -2.415 0.251", "O 0.779 -1.727 -0.223", "C -0.875 0.788 -2.244", "N -0.825 2.078 -1.482", "C -1.736 3.078 -2.129", "C -1.264 1.843 -0.068", "C 0.578 2.604 -1.487", "O 2.200 1.260 1.659", "O 3.467 -0.731 3.252", "O 2.910 -0.062 -0.694", "H 1.863 -3.463 2.465", "H -1.830 -1.945 2.497", "H -1.602 -3.656 2.059", "H -2.223 -3.246 -0.910", "H -4.030 -2.824 0.607", "H -2.703 -1.003 -0.205", "H 0.909 -2.445 -0.859", "H -0.220 0.065 -1.747", "H -0.536 0.978 -3.269", "H -1.909 0.424 -2.244", "H -2.756 2.676 -2.118", "H -1.399 3.240 -3.160", "H -1.687 4.013 -1.559", "H -1.203 2.793 0.476", "H -2.297 1.476 -0.082", "H -0.603 1.097 0.387", "H 1.228 1.863 -1.011", "H 0.884 2.771 -2.527", "H 0.599 3.546 -0.927", "H 1.409 0.692 1.769", "H 2.567 0.936 0.806", "H 2.793 -1.406 3.012", "H 3.159 0.063 2.765", "H 2.156 -0.682 -0.530", "H 3.706 -0.600 -0.571"], "saddle 2": ["O -1.138 1.972 1.225", "Si -1.072 1.092 2.604", "F -0.714 1.981 3.899", "F -2.668 0.907 2.848", "C 1.599 1.145 2.123", "Si 3.021 0.032 2.419", "O -0.550 -0.454 2.656", "C 0.056 -0.764 -0.850", "N 0.695 -0.142 -2.056", "C 2.145 -0.517 -2.099", "C 0.566 1.349 -1.980", "C 0.011 -0.638 -3.294", "O -1.807 -2.521 1.348", "O -3.148 1.371 -0.726", "O -3.599 -1.362 -0.377", "H -0.278 2.116 0.798", "H 1.647 1.499 1.076", "H 1.692 2.027 2.782", "H 2.967 -1.179 1.540", "H 3.040 -0.485 3.824", "H 4.411 0.571 2.209", "H 0.434 -0.210 2.446", "H 0.146 -1.853 -0.931", "H -0.998 -0.469 -0.824", "H 0.572 -0.401 0.043", "H 2.221 -1.609 -2.153", "H 2.599 -0.057 -2.985", "H 2.627 -0.146 -1.186", "H 1.034 1.784 -2.871", "H -0.499 1.605 -1.940", "H 1.075 1.696 -1.074", "H -1.048 -0.360 -3.240", "H 0.485 -0.172 -4.166", "H 0.118 -1.728 -3.338", "H -1.132 -2.989 0.834", "H -1.319 -1.801 1.813", "H -3.295 0.408 -0.589", "H -2.464 1.607 -0.069", "H -4.472 -1.523 0.011", "H -2.959 -1.782 0.252"], "the products' complex": ["O 1.467 -1.507 2.143", "Si -0.130 -1.936 2.470", "F -0.160 -2.778 0.942", "F -0.083 -1.112 3.964", "C -2.607 -0.883 -1.380", "Si -2.602 -0.258 -3.140", "O 1.025 -2.548 -1.553", "C 0.734 0.768 -0.704", "N 0.530 2.092 -0.029", "C 1.132 2.049 1.343", "C -0.938 2.377 0.077", "C 1.191 3.169 -0.834", "O -0.458 -3.365 3.281", "O -1.377 -0.936 1.971", "O 3.191 -1.725 0.040", "H 1.865 -0.966 2.840", "H -1.702 -1.478 -1.183", "H -2.630 -0.036 -0.677", "H -1.409 0.588 -3.407", "H -2.587 -1.387 -4.109", "H -3.812 0.563 -3.418", "H 1.880 -2.272 -1.155", "H 0.239 -0.004 -0.109", "H 0.296 0.817 -1.706", "H 1.810 0.571 -0.763", "H 2.202 1.834 1.245", "H 0.978 3.024 1.820", "H 0.636 1.258 1.915", "H -1.069 3.348 0.569", "H -1.363 2.397 -0.933", "H -1.403 1.581 0.669", "H 0.739 3.184 -1.832", "H 2.262 2.944 -0.902", "H 1.034 4.129 -0.328", "H -3.489 -1.516 -1.193", "H -0.554 -4.126 2.691", "H 0.456 -2.634 -0.765", "H -1.678 -1.112 1.069", "H 2.579 -1.672 0.816", "H 3.806 -2.442 0.254"]}, "run_times": ["search by a learned potential (OrbMol-v2) plus a model of solvation (40 atoms): 941 s on 32 vCPUs (AMD EPYC).", "convergence of saddles, with the descents to their ends, by B3LYP-D4 in C-PCM water, in PySCF, 2 runs (40 atoms): 1,450 to 1,888 s each on 16 vCPUs (AMD EPYC).", "relaxation of the lowest candidates by B3LYP-D4 in C-PCM water, in PySCF, 3 runs (40 atoms): 836 to 1,089 s each on 16 vCPUs (AMD EPYC, Intel Xeon).", "vibrations by B3LYP-D4 in C-PCM water, in PySCF, 5 runs (40 atoms): 1,439 to 2,827 s each on 32 vCPUs (AMD EPYC, Intel Xeon).", "search by a learned potential (OrbMol-v2) plus a model of solvation, 2 runs (12 to 28 atoms): 79 to 2,044 s each on 16 vCPUs (AMD EPYC).", "relaxation of the lowest candidates by B3LYP-D4 in C-PCM water, in PySCF, 4 runs (3 to 12 atoms): 17 to 158 s each on 4 vCPUs (AMD EPYC, Intel Xeon).", "vibrations by B3LYP-D4 in C-PCM water, in PySCF, 4 runs (3 to 12 atoms): 7 to 220 s each on 4 vCPUs (AMD EPYC, Intel Xeon).", "relaxation of the lowest candidates by B3LYP-D4 in C-PCM water, in PySCF (28 atoms): 419 s on 8 vCPUs (AMD EPYC).", "vibrations by B3LYP-D4 in C-PCM water, in PySCF (28 atoms): 659 s on 16 vCPUs (AMD EPYC).", "search by a learned potential (OrbMol-v2) plus a model of solvation, 3 runs (3 to 8 atoms): 10 to 118 s each on 4 vCPUs (AMD EPYC, Intel Xeon).", "def2-TZVPD single points in PySCF, in four functionals in SMD water, and in ωB97M-V also in C-PCM and a vacuum, 5 runs (40 atoms): 1,258 to 1,873 s each on 8 vCPUs (AMD EPYC, Intel Xeon).", "def2-TZVPD single points in PySCF, in four functionals in SMD water, and in ωB97M-V also in C-PCM and a vacuum, 5 runs (3 to 28 atoms): 18 to 758 s each on 4 vCPUs (AMD EPYC, Intel Xeon)."]}